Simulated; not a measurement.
{"formula": "AgCuF4", "space_group": "P2_1/c", "property": "orbital make-up of the electronic states", "method": {"name": "r²SCAN+U (U = 3 eV on Cu), with Löwdin's projections of the states", "program": "our DFT code", "known_error": "In our tests on eleven compounds of Cr to Ni, VASP's U, which acts on other orbitals than our DFT code's, gave the d states 1 to 9 points more of the valence edge, in one made the lowest empty state another band's, and moved the d states' centre up by up to 0.4 eV and the anion's p down by up to 0.6 in the five where those were compared, while another choice of orbitals often changes a share by 10 to 60% of itself."}, "notes": ["Our DFT code projects the states on free atoms' orbitals, made orthogonal by Löwdin's method, and our own script averages over energy, so counts and shares are approximate.", "A shell's centre is the mean energy of the middle 80% of its filled states, over all its element's atoms, and its marks are the means around their 10% and 90% points. Its count includes its share of the bonds, so a formally empty shell has one too.", "What a shell has below the lowest energy that is counted, as in the 2s bands of N, O and F, is left out, so its count can be short.", "Energies are from the valence-band top, and states are counted down to −12 eV. A shell may have gaps between its marks, so its centre is a mean and needn't be a level. Weight in a distant band can pull a mark far out, and the centre too.", "The U lowers the filled states of the shell that it acts on and raises the empty ones, so these figures depend on its size.", "The shares of the highest filled and the lowest empty state are means over any states that are degenerate with them. Those within 0.3 eV can differ, since a flatter band nearby can outweigh that state.", "The rest of the states lies in shells that aren't named, such as most elements' outer s, or in no orbital, as between the atoms. Most metals' empty p shells aren't projected on, so their neighbours' counts and shares take in part of that weight.", "The remaining notes are on the crystal's structure and ground state.", "r²SCAN+U can choose the wrong magnetic order, or give one to a crystal that really has none.", "Where Cu is beyond divalent, the gap and the moments can be false: r²SCAN with a U gave both to LaCuO₃, whose films are paramagnetic metals (Wang et al., arXiv:2504.07369, 2025)."], "caution": "The crystal's structure or ground state is in some doubt; see the notes after the results.", "structure": {"cell": {"a": 5.592, "b": 5.118, "c": 5.846, "beta": 108.72}, "sites": [["Ag", "2a", 0, 0, 0], ["Cu", "2d", 0.5, 0, 0.5], ["F", "4e", 0.1867, 0.1768, 0.4272], ["F", "4e", 0.3489, 0.6852, 0.7029]], "relaxed_in": "r²SCAN+U (U = 3 eV on Cu)", "starting_structure": "a calculated one, made by putting other elements into a structure from the Materials Project or the Crystallography Open Database and relaxing it with the learned potential PET-OMat"}, "values": {"filled_shells": {"Ag 4d": {"electrons_per_atom": 9.3, "centre_eV": -2.24, "lower_mark_eV": -4.8, "upper_mark_eV": -0.6}, "Cu 3d": {"electrons_per_atom": 9.1, "centre_eV": -2.9, "lower_mark_eV": -5.5, "upper_mark_eV": -1.0}, "F 2p": {"electrons_per_atom": 5.7, "centre_eV": -3.25, "lower_mark_eV": -5.4, "upper_mark_eV": -1.1}}, "shares_within_0.3_eV_of_the_valence_band_top_percent": {"F 2p": 47, "Ag 4d": 39, "Cu 3d": 12, "the rest": 2}, "shares_within_0.3_eV_of_the_conduction_band_bottom_percent": {"Ag 4d": 57, "F 2p": 37, "Cu 3d": 3, "the rest": 3}, "shares_of_the_highest_filled_state_percent": {"F 2p": 45, "Ag 4d": 30, "Cu 3d": 22, "the rest": 3}, "shares_of_the_lowest_empty_state_percent": {"Ag 4d": 61, "F 2p": 35, "Cu 3d": 1, "the rest": 3}}, "ground_state": {"method": "r²SCAN+U", "program": "our DFT code", "energy_above_hull_meV_per_atom": 18, "magnetic_order": "antiferromagnetic"}, "notes_on_the_results": {"notes": ["The remaining notes are on the crystal's structure and ground state.", "The electrons with a U may settle in several states, and this is the lowest that a search found in this cell.", "The crystal has moments on Ag, which has no U, and in our tests on such compounds the gap in r²SCAN+U was typically a third of HSE06's."]}, "run_times": {"this_property": ["Our DFT code, r²SCAN+U single point with density of states (24 atoms, 80 k-points, 640-point k-mesh for the density of states, spin-polarised): 2.3 min on 16 vCPUs (AMD EPYC)."]}}